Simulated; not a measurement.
{"formula": "Sr3Ga3TaSi2O14", "space_group": "P321", "property": "relaxed structure and formation energy", "method": {"name": "r²SCAN", "program": "dft", "known_error": "On oxides and halides in our tests, it missed measured formation enthalpies by 0.07 eV per atom and volumes by 1% on average. Its competing phases and elements may have used one too. Put on one zero, their energies agreed within 0.13 meV per atom in nine of ten, but about one magnetic run in fifty ended in another state."}, "notes": ["A learned potential took the relaxation's first steps, and DFT finished it. No distortion of lower symmetry was looked for, except any that an order of spins or orbitals brings, so the crystal may be unstable against one.", "The values with spin–orbit coupling rest on a further run, with no atom moved. All the others leave it out.", "The hull is built from a list of measured and predicted phases of these elements, in the same method. Most of those were relaxed by a learned potential and then loosely by DFT, which in a few left the potential's cell as it was.", "In our tests the cohesive energies of 22 transition metals missed by 0.4 eV per atom on average, and a compound carries its elements' errors in proportion.", "A label such as O1 counts that element's sites, in the structure's order.", "Our list of phases has no other structure of this formula, so none was compared.", "In a wide-gap oxide of Ti, V, Nb, Ta, Mo or W, the gap in r²SCAN is typically 0 to 15% below the measured edge of absorption, by our tests."], "structure": {"cell": {"a": 8.306, "c": 5.079}, "sites": [["Sr", "3e", 0.4282, 0, 0], ["Ga", "3f", 0.7457, 0, 0.5], ["Ta", "1a", 0, 0, 0], ["Si", "2d", "1/3", "2/3", 0.5357], ["O", "2d", "1/3", "2/3", 0.2214], ["O", "6g", 0.0949, 0.2218, 0.2311], ["O", "6g", 0.167, 0.6927, 0.6692]], "relaxed_in": "r²SCAN", "before_relaxation": {"source": "a measured one from the Crystallography Open Database", "space_group": "P321", "cell": {"a": 8.293, "c": 5.078}, "sites": [["Sr", "3e", 0.4292, 0, 0], ["Ga", "3f", 0.7464, 0, 0.5], ["Ta", "1a", 0, 0, 0], ["Si", "2d", "1/3", "2/3", 0.5341], ["O", "2d", "1/3", "2/3", 0.219], ["O", "6g", 0.0945, 0.2208, 0.2307], ["O", "6g", 0.1675, 0.6933, 0.669]]}}, "values": {"formation_energy_eV_per_atom": -2.925, "energy_above_hull_meV_per_atom": 0, "cohesive_energy_eV_per_atom": 6.01, "band_gap_eV": 4.7, "gap_is_direct": false, "least_direct_gap_eV": 4.77, "density_g_per_cm3": 5.11, "volume_Å3_per_atom": 13.19, "magnetic_order": "none", "formation_energy_with_spin_orbit_eV_per_atom": -2.925, "band_gap_with_spin_orbit_eV": 4.69, "least_direct_gap_with_spin_orbit_eV": 4.76, "dimensions_of_bonding": 3, "is_polar": false, "nearest_neighbours_Å": {"Si–O": 1.6, "Ga–O": 1.83, "Ta–O": 1.98, "Sr–O": 2.51}, "neighbours": {"Sr": "8 O at 2.51 to 2.92 Å", "Ga": "4 O (2 at 1.83 and 2 at 1.86 Å) [GaO₄ tetrahedron, angles 104 to 128°]", "Ta": "6 O at 1.98 Å [TaO₆ octahedron, angles 86 to 97°]", "Si": "4 O (1 at 1.60 and 3 at 1.65 Å) [SiO₄ tetrahedron, angles 104 to 114°]", "O1": "1 Si at 1.60 Å and 3 Sr at 2.71 Å", "O2": "1 Ga at 1.83 Å, 1 Ta at 1.98 Å (Ga–O–Ta 120°) and 1 Sr at 2.51 Å", "O3": "1 Si at 1.65 Å, 1 Ga at 1.86 Å (Si–O–Ga 128°) and 2 Sr at 2.55 and 2.92 Å"}, "shortest_distances_of_other_pairs_Å": {"Ga–Si": 3.15, "Ga–Ta": 3.3, "Sr–Si": 3.42, "Sr–Ta": 3.56, "Ga–Ga": 3.66, "Sr–Ga": 3.66}, "lowest_mixture_of_other_formulas": [{"formula": "Sr2Ga2SiO7", "space_group": "P2_1", "share_of_atoms": 0.522, "formation_energy_eV_per_atom": -2.826, "structure_is_by_analogy": true}, {"formula": "SrGa2Si2O8", "space_group": "P2_1/c", "share_of_atoms": 0.283, "formation_energy_eV_per_atom": -2.784, "structure_is_from": "the Materials Project"}, {"formula": "SrTa2O6", "space_group": "Pnma", "share_of_atoms": 0.196, "formation_energy_eV_per_atom": -3.296, "structure_is_from": "the Materials Project"}], "energy_above_that_mixture_meV_per_atom": -19}, "measured": ["Measured at an unlisted temperature: a = 8.293 Å and c = 5.078 Å (Takeda et al., Materials Research Bulletin 35, 245, 2000; COD 1526739). The relaxed volume is 0.3% larger. In the measured cell, the relaxed fractional coordinates put every atom within 0.02 Å of its measured place.", "Measured: density 5.12 g/cm³ (langasite type, single crystal, 298 K).", "Measured: volume 13.15 Å³/atom (diffraction)."], "notes_on_the_results": {"notes": ["Through its 8 O, Sr shares edges with 4 Sr, 1 Ta and 2 Si, and corners with 6 Ga and 2 Si. Through its 4 O, Ga shares corners with 6 Sr, 2 Ta and 2 Si. Through its 6 O, Ta shares edges with 3 Sr, and corners with 6 Ga. Through its 4 O, Si shares edges with 3 Sr, and corners with 3 Sr and 3 Ga.", "The formation energy is relative to fcc Sr (ferromagnetic in r²SCAN, unlike the real metal; the moments lower that metal by about 8 meV per Sr atom), α-Ga, bcc Ta, diamond Si and O₂ molecules.", "The relaxed crystal is itself among the listed phases, one from the Materials Project, and the Materials Project or the COD lists a sample in its space group.", "No moments survive from a start with parallel spins.", "The band gap is indirect, from a point near k = (0, 0, 0.33) to Γ. The least direct gap lies at Γ. Here k is in the reciprocal axes of the conventional cell."]}, "run_times": {"relaxation_and_ground_state": ["r²SCAN single point, 3 runs (23 atoms): from 12 s (36 k-points) to 42 s (180 k-points) on 4 vCPUs, summing to 87 s.", "r²SCAN relaxation (23 atoms, 36 k-points, 5 steps): 29 s on 4 vCPUs (Intel Xeon 6975P-C).", "r²SCAN single point with band energies, 2 runs (23 atoms, 36 k-points): 38 s (bands at 31 k-points) and 47 s (bands at 57 k-points) on 4 vCPUs (Intel Xeon 6975P-C).", "r²SCAN+SOC single point with band energies (23 atoms, 36 k-points, bands at 10 k-points): 61 s on 4 vCPUs (AMD EPYC 9R45).", "Together these used 17 vCPU-minutes."]}}